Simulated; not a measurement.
{"formula": "VMnRu2", "space_group": "P4/mmm", "property": "Bader charges", "method": {"name": "r²SCAN, with Bader's analysis of the density", "program": "our DFT code", "known_error": "In our tests on over 100 crystals, our DFT code's and VASP's mean charges of an element differed by 0.01 e in the median, and by about 0.3 e at most, in perchlorates, where our DFT code's match a calculation with all the electrons."}, "notes": ["A Bader charge is not an oxidation state: in a salt it's usually smaller, and in an alloy it also counts how the atoms share the space.", "Our own script averages the atoms' charges, and gives any maximum of the density on a bond between two like atoms of a non-metal or metalloid to those atoms.", "Electrons between the atoms, as in an electride, count as an atom's unless the density has a maximum there.", "The remaining notes are on the crystal's structure and ground state.", "A non-collinear magnetic order, of which none was calculated, may be lower.", "r²SCAN can give a metal moments that are too large, or that the real one lacks, and can choose the wrong order."], "caution": "The crystal's structure or ground state is in some doubt; see the notes after the results.", "structure": {"cell": {"a": 3.003, "c": 6.016}, "sites": [["V", "1a", 0, 0, 0], ["Mn", "1b", 0, 0, 0.5], ["Ru", "2h", 0.5, 0.5, 0.2376]], "relaxed_in": "r²SCAN", "starting_structure": "a calculated one from the Open Quantum Materials Database"}, "values": {"mean_charges_e": {"V": 1.18, "Mn": 0.67, "Ru": -0.93}, "mean_basin_volumes_Å3": {"V": 9.0, "Mn": 10.6, "Ru": 17.3}}, "ground_state": {"method": "r²SCAN", "program": "our DFT code", "energy_above_hull_meV_per_atom": 0, "magnetic_order": "antiferromagnetic"}, "notes_on_the_results": {"notes": ["The remaining notes are on the crystal's structure and ground state.", "In its magnetic order, a distortion shifts atoms by up to 0.01 Å, which is averaged out in the structure that is given."]}, "run_times": {"this_property": ["Our DFT code, r²SCAN single point with Bader charges (16 atoms, 1,024 k-points, spin-polarised): 2.4 min on 16 vCPUs (Intel Xeon)."]}}